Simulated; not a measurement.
{"formula": "Al10Si2O19", "space_group": "Pm", "property": "piezoelectric response", "method": {"name": "r²SCAN, from the Berry phases and stresses of strained cells, the Born charges and the vibrations at Γ, at 0 K", "program": "dft", "known_error": "In our tests of r²SCAN on three crystals like wurtzite, d₃₃ was 2 to 20% from the measured one, and a soft crystal's coefficients, or those whose electrons' and atoms' parts largely cancel, can be much further off."}, "notes": ["The coefficients are the independent ones of one domain, in Voigt's notation, with x along a and y in the plane of a and b. e is for a held strain, and d for a free crystal. Both change sign in the inverted crystal.", "The remaining notes are on the crystal's structure and ground state.", "The gap in r²SCAN is typically 20 to 30% too narrow, by our tests."], "caution": "The crystal's structure or ground state is in some doubt; see the notes after the results.", "values": {"largest_longitudinal_e_C_per_m2": 0.51, "largest_longitudinal_d_pC_per_N": 5.5, "largest_shear_d_pC_per_N": 6.4, "size_of_hydrostatic_d_pC_per_N": 1.9, "largest_longitudinal_g_mV_m_per_N": 90.2, "largest_thickness_coupling_k2_percent": 3.1, "largest_shear_thickness_coupling_k2_percent": 3.7, "largest_clamped_film_e31f_C_per_m2": 0.47, "largest_harvesting_figure_GPa": 3.7, "e_C_per_m2": {"e11": 0.12, "e12": 0.06, "e13": -0.09, "e15": 0.0, "e24": -0.16, "e26": 0.07, "e31": -0.02, "e32": -0.11, "e33": 0.38, "e35": -0.29}, "d_pC_per_N": {"d11": 1.1, "d12": 0.4, "d13": -1.5, "d15": 0.1, "d24": -1.8, "d26": 1.1, "d31": -1.4, "d32": -1.4, "d33": 4.6, "d35": -4.6}, "elastic_constants_GPa": {"C11": 182, "C12": 48.9, "C13": 70.3, "C22": 371, "C23": 97.8, "C33": 142, "C44": 87.3, "C55": 70.1, "C66": 69.5, "C15": 6.4, "C25": -3.6, "C35": 9.0, "C46": 1.2}}, "structure": {"cell": {"a": 7.392, "b": 2.907, "c": 16.04, "beta": 90.09}, "sites": [["Al", "1a", 0, 0, 0], ["Al", "1a", 0.0256, 0, 0.2399], ["Al", "1a", 0.0871, 0, 0.5488], ["Al", "1a", 0.5062, 0, 0.5267], ["Al", "1a", 0.5989, 0, 0.9764], ["Al", "1a", 0.897, 0, 0.8201], ["Al", "1b", 0.2395, 0.5, 0.3914], ["Al", "1b", 0.2623, 0.5, 0.8842], ["Al", "1b", 0.7388, 0.5, 0.1352], ["Al", "1b", 0.7685, 0.5, 0.6535], ["Si", "1a", 0.3919, 0, 0.6997], ["Si", "1a", 0.4129, 0, 0.2333], ["O", "1a", 0.1238, 0, 0.3416], ["O", "1a", 0.1278, 0, 0.8415], ["O", "1a", 0.229, 0, 0.1821], ["O", "1a", 0.3072, 0, 0.6049], ["O", "1a", 0.3785, 0, 0.4377], ["O", "1a", 0.4217, 0, 0.9029], ["O", "1a", 0.5979, 0, 0.1801], ["O", "1a", 0.6063, 0, 0.6854], ["O", "1a", 0.8134, 0, 0.9234], ["O", "1a", 0.8714, 0, 0.0901], ["O", "1a", 0.912, 0, 0.6215], ["O", "1b", 0.0923, 0.5, 0.4908], ["O", "1b", 0.1272, 0.5, 0.9827], ["O", "1b", 0.3403, 0.5, 0.7435], ["O", "1b", 0.4198, 0.5, 0.2897], ["O", "1b", 0.5917, 0.5, 0.0359], ["O", "1b", 0.6265, 0.5, 0.5494], ["O", "1b", 0.8432, 0.5, 0.765], ["O", "1b", 0.8971, 0.5, 0.2271]], "relaxed_in": "r²SCAN", "starting_structure": "a calculated one from the Materials Project"}, "ground_state": {"method": "r²SCAN", "program": "dft", "energy_above_hull_meV_per_atom": 88, "magnetic_order": "none"}, "notes_on_the_results": {"notes": ["The longitudinal e is largest in size along (x, y, z) = (−0.35, 0.00, 0.94), at +0.51 C/m². Of that, −0.08 comes from the electrons with the atoms held, and +0.59 from the atoms' shifts.", "A plate's most nearly longitudinal thickness vibration has a coupling k² of up to 3.1%, with the plate's normal along (x, y, z) = (−0.28, 0.00, 0.96). Along it, the static permittivity with the cell held is 6.5, and the stiffness against stretching is 143 GPa. A shear thickness vibration's k² is up to 3.7%, with the normal along (x, y, z) = (0.13, 0.25, 0.96). Its motion is along (x, y, z) = (0.78, 0.41, −0.47), with an e of 0.37 C/m² in size and a stiffness at zero field of 59.7 GPa. The static permittivity along that normal is 6.6.", "In a film that its substrate holds in the plane, the transverse coefficient e₃₁,f, which is the charge on its faces for a stretch in the plane, is up to 0.47 C/m² in size, with the film's normal along (x, y, z) = (−0.53, 0.00, 0.85). With that normal, e₃₁,f is −0.47 C/m² for a stretch along (x, y, z) = (0.00, 1.00, 0.00), against −0.35 for one across that. Of the −0.47, +0.03 comes from the electrons with the atoms held, and −0.50 from the atoms' shifts. The harvesting figure e₃₁,f²/ε is up to 3.7 GPa, with the normal along (x, y, z) = (−0.54, 0.00, 0.84), where the film's relative permittivity is 6.6.", "In size, the largest longitudinal d is 5.5 pC/N, along (x, y, z) = (−0.28, 0.00, 0.96). The largest voltage coefficient g of a plate with electrodes on its faces, which is d over the free crystal's permittivity, both along its normal, is 90.2 mV m/N, along (x, y, z) = (−0.29, 0.00, 0.96). The largest shear coefficient of any cut is 6.4 pC/N in size, with the field along (x, y, z) = (0.29, 0.00, 0.96), and the shear in a plane that contains the field. The hydrostatic coefficient, which is the polarisation that an equal pressure on all sides gives, is 1.9 pC/N in size.", "The remaining notes are on the crystal's structure and ground state.", "Another structure of this formula, one from the Materials Project in space group Pm too but with its atoms arranged differently, lies 13 meV per atom below the crystal."]}, "run_times": {"this_property": ["r²SCAN DFPT Γ-point phonons, permittivity and Born charges with their ground state (31 atoms, 30 k-points, further k-points of its own for the field's response): 3.1 min on 16 vCPUs (Intel Xeon).", "r²SCAN single point with Berry-phase polarisation, 9 runs (31 atoms, 72 k-points): 11 to 31 s each on 16 vCPUs, summing to 3.1 min.", "Together these used 1.7 vCPU-hours."]}}